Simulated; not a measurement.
{"step": "CHCHCHCHCHO* + O* → CCHCHCHCHO* + OH*", "face": "Ni(111)", "about": "Part of a network of reactions for the thermal atomic layer deposition of Ni on itself. The slab was cut from the crystal at rev-vdW-DF2's lattice (a = 3.497 Å), and is 6.1 Å thick, with its lowest 50% of atoms held. It's a magnet in rev-vdW-DF2, with up to 0.7 μB on an atom, and the learned potentials that proposed its structures take no spin. In rev-vdW-DF2's tests of this slab with Cl, CO and an adatom, a finer k-mesh than the energies' moved an energy of adsorption by up to 0.01 eV (0.8%), a wider cell (where the site was the same) by 0.007 eV (0.4%), and more held layers by 0.01 eV (0.6%), where the percentages are of those energies' mean size. r²SCAN+rVV10 makes the clean slab a stronger magnet than rev-vdW-DF2 does (0.81 μB an atom against 0.65), and can stand apart on it: counted from CH₄ and H₂, it puts a C atom 0.48 eV higher, against at most 0.13 on the pure metals without spin.", "method": "Plane-wave PAW DFT in our DFT code. rev-vdW-DF2 made the structures and vibrations, from starts that learned potentials proposed, and r²SCAN+rVV10, optB88-vdW and RPBE are single points on those structures. optB88-vdW is close kin to rev-vdW-DF2, so their agreement shows little, and RPBE has no dispersion, so it binds large fragments too weakly. A star marks what is adsorbed. Each fragment is alone in its cell on a clean face, where a film that grows is crowded and rough. Energies are electronic, with no zero-point energy unless they say so. The slab is Ni64, with its lowest 32 atoms held, in a cell of 0.85 nm² by 22.5 Å, with a dipole correction. Its k-mesh is 2×2 shifted for structures and 3×3 shifted for energies, which are extrapolated from a Gaussian smearing of 0.2 eV. Each energy had a search for lower electronic states. rev-vdW-DF2's also tested for a magnet, and the other methods have spin only where it found one. Wavenumbers are with the slab held still, so by the reduced mass the stretch of a bond to one of its atoms is too low, by up to about half where that atom is much the lighter. Reactants and products are each at their lowest found, and apart, from runs that aren't among those timed here. Atoms count as bonded within 1.22 times the sum of their covalent radii plus 0.1 Å, and hollows of different stacking aren't told apart.", "search": "The learned potential PET-MAD began 18 scans and 40 guesses with the bonds half made, and refined the lowest, which it also tried at 24 other places. Another learned potential climbed from 32 copies of the lowest tops. DFT tried 4 of the lowest paths, and a lower one may exist. Moves between sites and conformers are taken to be faster than the step. One calculator jumped between all these structures, which is the likely cause of any warning on its trajectory's energy.", "known_errors": ["Against 15 barriers of small molecules on Ru, Rh, Ir and NiAl, derived from measurements (three are those of functionals that match molecular beams, one of them RPBE), the mean absolute error was 0.41 eV (46% of the mean size) in rev-vdW-DF2, 0.50 (55%) in r²SCAN+rVV10, 0.35 (39%) in optB88-vdW and 0.16 (18%) in RPBE. On average rev-vdW-DF2 put the 7 from the gas 0.56 eV (77%) too low, the 5 splittings on the surface 0.29 eV (31%) too low and the 3 recombinations 0.28 eV (22%) too high. In rev-vdW-DF2, 29 differences between them of over 0.2 eV (0.87 on average) were 58% off, and 86% had the right sign. So rev-vdW-DF2 missed our pass mark (0.2 eV and 25%, with differences under 50% off and 85% right in sign). RPBE met it. Trends between faces are barely tested. No measured case had a halogen, a precursor or a large ligand, or was on Mo or a silicide.", "A random 162 steps were searched again on PET-MAD alone, about three times as hard and from another seed. In rev-vdW-DF2 its top was over 0.1 eV lower (about 14% of a typical barrier) in 24, and that much higher in 11. Only 10 of the lower ones were converged saddles that lead to the products, and those were at most 0.5 eV lower.", "As a test of the program alone, VASP made r²SCAN+rVV10 single points on the same structures for 1099 steps of smaller fragments without spin. Its barriers differed from our DFT code's by a mean 0.004 eV (0.6% of their mean size), and by at most 0.03."], "outcome": "The top is a saddle that was converged on DFT's forces, with a negative curvature along its mode. DFT relaxations from its two sides gave the structures before and after it. Those could stop at 0.05 eV/Å, so either may be a shelf and no true minimum.", "top_above_the_reactants_eV": {"rev-vdW-DF2": 1.33, "r²SCAN+rVV10": 1.29, "optB88-vdW": 1.36, "RPBE": 1.36, "range": "0.07 eV, 5% of their mean size (0.07 eV without RPBE)"}, "reaction_energy_eV": {"rev-vdW-DF2": 0.19, "r²SCAN+rVV10": 0.11, "optB88-vdW": 0.18, "RPBE": 0.2, "range": "0.09 eV, 53% of their mean size (0.08 eV without RPBE)", "signs": "agree"}, "rates": {"about": "By transition-state theory, at kT/h over the highest in free energy of the top and the two sides, with no tunnelling, diffusion or count of equivalent paths. Where two fragments meet, a constant is per site, and is to be multiplied by both coverages. The adsorbate's atoms vibrate harmonically on a rigid slab, with imaginary modes and those under 50 cm⁻¹ raised to that, which understates the entropy of what is loosely bound.", "°C": [200, 300, 400], "forward": {"rev-vdW-DF2_zero_point_change_to_the_top_eV": -0.14, "rev-vdW-DF2_prefactor_over_the_top_at_300_°C_per_s": "1.0e+13", "log10_rate_constant_per_s": {"rev-vdW-DF2": [0.3, 2.5, 4.1], "r²SCAN+rVV10": [0.7, 2.9, 4.4], "optB88-vdW": [-0.1, 2.2, 3.9], "RPBE": [-0.1, 2.2, 3.9], "range": [0.8, 0.7, 0.5], "range_without_RPBE": [0.8, 0.7, 0.5]}}, "backward": {"rev-vdW-DF2_zero_point_change_to_the_top_eV": -0.15, "rev-vdW-DF2_prefactor_over_the_top_at_300_°C_per_s": "6.3e+12", "log10_rate_constant_per_s": {"rev-vdW-DF2": [2.2, 4.1, 5.4], "r²SCAN+rVV10": [1.7, 3.7, 5.0], "optB88-vdW": [1.7, 3.7, 5.0], "RPBE": [2.0, 3.9, 5.2], "range": [0.5, 0.4, 0.4], "range_without_RPBE": [0.5, 0.4, 0.4]}}}, "in_rev-vdW-DF2": {"apart": {"CHCHCHCHCHO*": "C to 3 Ni; C to 1 Ni (×4); O to 2 Ni", "O*": "O to 3 Ni", "CCHCHCHCHO*": "C to 3 Ni; C to 1 Ni (×4); O to 2 Ni", "OH*": "O to 3 Ni"}, "along_the_path": {"before": {"eV_against_the_top_on_the_structures_mesh": -1.08, "parting_C1–H2_Å": 1.1, "forming_H2–O12_Å": 2.56, "bonded": "C to 2 Ni; C to 1 Ni (×4); O to 2 Ni; O to 3 Ni"}, "top": {"eV_against_the_top_on_the_structures_mesh": 0.0, "parting_C1–H2_Å": 1.43, "forming_H2–O12_Å": 1.29, "bonded": "C to 3 Ni; H to 1 Ni; C to 1 Ni (×4); O to 2 Ni; O to 3 Ni"}, "after": {"eV_against_the_top_on_the_structures_mesh": -0.82, "parting_C1–H2_Å": 2.81, "forming_H2–O12_Å": 0.98, "bonded": "C to 3 Ni; C to 1 Ni (×4); O to 2 Ni (×2)"}}, "at_the_top": {"bonds_to_the_slab_Å": {"C1–Ni(s)": [1.88, 1.95, 1.97], "H2–Ni(s)": [1.83], "C3–Ni(s)": [2.13], "C5–Ni(s)": [1.99], "C7–Ni(s)": [2.08], "C9–Ni(s)": [2.05], "O11–Ni(s)": [2.0, 2.06], "O12–Ni(s)": [1.87, 1.9, 2.11]}, "own_bonds_Å": {"C1–C3": 1.43, "C3–C5": 1.47, "C5–C7": 1.47, "C7–C9": 1.43, "C9–O11": 1.34}, "bader_charge_e": -1.64, "bader_charges_e": {"C1": -0.54, "C3": -0.08, "C5": -0.09, "C7": -0.1, "C9": 0.52, "O11": -1.04, "O12": -0.95}, "work_function_eV": {"clean": 5.33, "with_it": 4.6}, "d_band_centre_of_the_bonded_atoms_when_clean_eV": -1.46, "moment_of_the_cell_μB": {"clean": 41.45, "with_it": 39.48}, "largest_move_of_a_slab_atom_Å": 0.14, "wavenumbers_cm-1": "1640i 126 155 192 238 292 298 334 336 390 406 438 460 477 487 607 692 751 789 823 877 893 920 1011 1097 1142 1219 1235 1290 1355 1363 1389 2980 2997 3008 3013", "structure_Å": "C1 0.00 0.00 1.31; H2 0.77 1.14 1.69; C3 -0.69 -1.04 2.00; H4 -0.17 -1.72 2.68; C5 -2.16 -1.04 2.02; H6 -2.65 -1.85 2.58; C7 -2.83 0.26 2.00; H8 -2.24 1.11 2.38; C9 -4.23 0.52 1.98; H10 -4.59 1.45 2.45; O11 -5.19 -0.37 1.69; O12 1.31 2.26 1.35; Ni(s) 0.12 -1.51 0.08; Ni(s) -1.06 0.77 -0.04; Ni(s) 1.43 0.59 0.08; Ni(s) -2.32 -1.47 0.09; Ni(s) -3.48 0.75 0.08; Ni(s) -4.81 -1.51 0.08; Ni(s) -6.00 0.62 0.07; Ni(s) 0.13 2.91 0.06; Ni(s) 2.65 2.81 0.12"}}, "run_times": ["a search for a fragment's poses with the learned potential PET-MAD (75 atoms): 568 s on 16 vCPUs (AMD EPYC).", "a search for a step's saddles with the learned potential PET-MAD (76 atoms): 1,654 s on 16 vCPUs (AMD EPYC).", "rev-vdW-DF2 search for a saddle and its ends in our DFT code, with the learned potential PET-MAD choosing the steps, 2 runs (76 atoms): 1,003 to 1,274 s each on 16 vCPUs (AMD EPYC, Intel Xeon).", "rev-vdW-DF2 relaxation of a slab in our DFT code (64 atoms): 78 s on 16 vCPUs (AMD EPYC).", "rev-vdW-DF2 single point on a slab in our DFT code, with a search for lower electronic states, 3 runs (64 to 76 atoms): 145 to 258 s each on 16 vCPUs (AMD EPYC, Intel Xeon).", "r²SCAN+rVV10 single point on a slab in our DFT code, with a search for lower electronic states, 2 runs (64 to 76 atoms): 550 to 1,321 s each on 16 vCPUs (Intel Xeon).", "optB88-vdW single point on a slab in our DFT code, with a search for lower electronic states, 2 runs (64 to 76 atoms): 158 to 548 s each on 16 vCPUs (AMD EPYC, Intel Xeon).", "RPBE single point on a slab in our DFT code, with a search for lower electronic states, 2 runs (64 to 76 atoms): 316 to 427 s each on 16 vCPUs (Intel Xeon).", "searches for saddles and their ends with a learned potential, and not DFT (76 atoms): 19 s on one shared H100.", "rev-vdW-DF2 force constants of an adsorbate by finite differences in our DFT code, 2 runs (76 atoms): 989 to 2,552 s each on 16 vCPUs (Intel Xeon)."]}